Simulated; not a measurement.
{"formula": "NaLiReCl6", "space_group": "P-31c", "property": "effective masses", "method": {"name": "r²SCAN without spin–orbit coupling or phonons, as the bare bands' conductivity masses, averaged over each edge's carriers at 300 K", "program": "The DFT code and BoltzTraP2 26.3.1"}, "notes": ["A carrier's mass is the harmonic mean over directions.", "The distance to the next band is the least at one k-point, among the states within 0.1 eV of the edge.", "The masses are averaged over magnetic domains.", "Spin–orbit coupling on its heavy atoms can change the masses markedly.", "The moments are held in their order, which a real crystal may have lost at 300 K. Another order, even of nearly the same energy, can halve or double a heavy mass.", "The remaining notes are on the crystal's structure and ground state.", "With spin–orbit coupling a gap in r²SCAN is usually too narrow, so it needn't be nearer the real one than the gap without.", "The magnetic orders were compared without spin–orbit coupling, which is strong on Re, and can change which is lowest.", "r²SCAN can choose the wrong magnetic order, or give one to a crystal that really has none."], "caution": "Some of these results are doubtful; see the notes after them.", "values": {"electron_mass_mₑ": 11, "electron_masses_by_direction_mₑ": {"in the ab plane": 8.7, "along c": 27}, "electron_density_of_states_mass_mₑ": 11, "effective_density_of_conduction_states_at_300_K_per_cm3": 9.3e+20, "distance_to_the_next_conduction_band_of_its_spin_eV": 0.0, "hole_mass_mₑ": 6.4, "hole_masses_by_direction_mₑ": {"in the ab plane": 5.5, "along c": 9.9}, "hole_density_of_states_mass_mₑ": 6.0, "effective_density_of_valence_states_at_300_K_per_cm3": 3.7e+20, "distance_to_the_next_valence_band_of_its_spin_eV": 0.0}, "structure": {"cell": {"a": 6.351, "c": 12.081}, "sites": [["Na", "2b", 0, 0, 0], ["Li", "2c", "1/3", "2/3", 0.25], ["Re", "2d", "2/3", "1/3", 0.25], ["Cl", "12i", 0.0211, 0.3698, 0.6371]], "relaxed_in": "r²SCAN", "starting_structure": "a calculated one from the Alexandria database"}, "ground_state": {"method": "r²SCAN", "program": "dft", "energy_above_hull_meV_per_atom": 0, "magnetic_order": "antiferromagnetic"}, "notes_on_the_results": {"notes": ["Two bands of one spin meet at the conduction bottom, to within 5 meV.", "The magnetic cell is twice as large as the crystal's primitive cell. That folds the bands, so the next band can be the same one, brought from another wavevector.", "The remaining notes are on the crystal's structure and ground state.", "The ground state's band edges weren't searched for again with spin–orbit coupling, so its gap with that may be too wide.", "Without a U, the gap in r²SCAN of a compound with moments on an open d shell can be several times too narrow."], "on_the_method": {"known_error": "We have no test on magnets or on bands as narrow as its electrons' and holes', whose masses depend strongly on the functional, and whose real carriers often hop as small polarons."}}, "run_times": {"this_property": ["r²SCAN single point with band energies, 8 runs (36 atoms, 54 k-points, spin-polarised): from 30 s (bands at 1 k-point) to 4.0 min (bands at 160 k-points) on 16 vCPUs, summing to 20 min.", "BoltzTraP2, band interpolation and Boltzmann transport (36 atoms, 24 bands, 202 irreducible k-points): 5 s on 4 vCPUs (AMD EPYC).", "Together these used 5.2 vCPU-hours."]}}